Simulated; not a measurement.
{"property": "how strain changes a point defect's energies", "host": "B2 NiAl", "formula": "NiAl", "defect": "Ru on a site of Al", "symbol": "Ru_Al", "method": "Plane-wave PAW DFT, in a supercell of 128 sites with 6×6×6 k-points, Methfessel–Paxton smearing of 0.2 eV and the defect's own symmetry, at 0 K and without vibrations, dispersion or spin–orbit coupling. It started on that site and was rattled and relaxed, and no other site was searched. PBEsol relaxed the atoms to 0.005 eV/Å without strain, and to 0.01 at each strain of the series. r²SCAN and RPBE each moved the atoms again, without strain. Each method has its own lattice and elastic constants, and its cutoff's middle is 390 eV in PBEsol, 570 eV in r²SCAN and 390 eV in RPBE. Each relaxed cell was searched for lower electronic states of that symmetry. A strained one starts from the unstrained structure and magnetic order, so another form may come lower under strain. Dipoles come from the stress less the perfect supercell's, averaged over the defect's own symmetry.", "known_error": "On about 4×4×4 k-points the main method (PBEsol, or RPBE in Fe, Co and Ni) missed 63 measured volumes of solutes and vacancies in elemental metals by just over 25% of their mean size on average, with every clear sign right, which narrowly fails a mark that was set beforehand. It was worst in iron and for both vacancies that were checked, whose contractions came out about twice the measured ones. No compound was checked. The series' departures from straight lines depend on the k-mesh, and are unsure.", "definitions": "Strain and stress are positive in tension. The conventional cell's a lies along x and its b in the plane of x and y, and tensors are listed as xx, yy, zz, yz, xz and xy. The elastic dipole is minus the formation energy's slope in the strain, with the atoms' chemical potentials fixed. The relaxation volume is that energy's slope in the pressure, where 1 Å³ is 6.24 meV/GPa. It's the crystal's change of volume at a fixed number of sites. An atom's listed neighbours are only its nearest, and may leave out bonds that are over about a tenth longer. Under biaxial strain the crystal is a film on the named plane with a free face, and under uniaxial stress a bar along the named direction with free sides, both by linear elasticity.", "notes": [], "host_crystal": {"space_group": "Pm-3m", "a_b_c_Å": {"PBEsol": [2.862, 2.862, 2.862], "r²SCAN": [2.864, 2.864, 2.864], "RPBE": [2.916, 2.916, 2.916]}, "volume_per_atom_Å3": {"PBEsol": 11.72, "r²SCAN": 11.74, "RPBE": 12.4}, "bulk_modulus_GPa": {"PBEsol": 173, "r²SCAN": 176, "RPBE": 149}, "elastic_constants_in_PBEsol_GPa": {"C11": 225, "C12": 147, "C44": 128}}, "structure_in_PBEsol": {"point_group_within_0.04_Å": "m-3m", "in_words": "One Ru has 8 Ni at 2.56 Å and 6 Al at 2.78 Å, and lies on a site of Al, which in the perfect crystal has 8 neighbours at a mean 2.48 Å.", "nearest_atoms_Å": ["Ru 0.00 0.00 0.00", "Ni -1.48 -1.48 -1.48", "Ni -1.48 -1.48 1.48", "Ni 1.48 -1.48 -1.48", "Ni 1.48 -1.48 1.48", "Ni -1.48 1.48 -1.48", "Ni -1.48 1.48 1.48", "Ni 1.48 1.48 -1.48", "Ni 1.48 1.48 1.48", "Al 0.00 0.00 2.78", "Al 2.78 0.00 0.00", "Al 0.00 0.00 -2.78", "Al 0.00 2.78 0.00", "Al -2.78 0.00 0.00", "Al 0.00 -2.78 0.00"]}, "Bader_charges_and_volumes_in_PBEsol": "Ru -0.77 e and 16.8 Å³; the perfect host's Al +1.74 e and 6.2 Å³; the perfect host's Ni -1.74 e and 17.2 Å³", "elastic_dipole_eV": {"PBEsol": [1.4, 1.4, 1.4, 0.0, 0.0, 0.0], "r²SCAN": [1.7, 1.7, 1.7, 0.0, 0.0, 0.0], "RPBE": [1.4, 1.4, 1.4, 0.0, 0.0, 0.0]}, "relaxation_volume_Å3": {"PBEsol": 1.3, "r²SCAN": 1.5, "RPBE": 1.5}, "slopes_of_the_formation_energy": {"meV_per_%_of_biaxial_strain": {"(0 0 1)": {"PBEsol": -10, "r²SCAN": -12, "RPBE": -10}}, "meV_per_%_of_strain_under_uniaxial_stress": {"[1 0 0]": {"PBEsol": -3, "r²SCAN": -4, "RPBE": -3}}}, "agreement_of_the_methods": "Each of the defect's volumes and slopes has 3 methods. Of the 2 that aren't close to zero, they agree on every sign, and their range is a median 19% of the largest size.", "series_in_PBEsol": {"hydrostatic_pressure": {"volume_change_%": [-1.5, 0.0, 1.5], "pressure_GPa": [2.68, 0.0, -2.5], "defect": {"change_in_formation_energy_meV": [22, 0, -19], "mean_distance_from_Ru_to_its_8_nearest_Ni_Å": [2.549, 2.561, 2.573]}}, "biaxial_strain_on_(0 0 1)": {"strain_%": [-2.0, -1.0, 0.0, 1.0, 2.0], "stress_GPa": [-3.42, -1.75, 0.0, 1.86, 3.87], "volume_change_per_unit_strain": 0.69, "defect": {"change_in_formation_energy_meV": [-44, -6, 0, -23, -70], "mean_distance_from_Ru_to_its_8_nearest_Ni_Å": [2.551, 2.556, 2.561, 2.568, 2.576]}}, "uniaxial_stress_along_[1 0 0]": {"strain_%": [-1.0, 0.0, 1.0], "stress_GPa": [-1.16, 0.0, 1.02], "volume_change_per_unit_strain": 0.21, "defect": {"change_in_formation_energy_meV": [-2, 0, -8], "mean_distance_from_Ru_to_its_8_nearest_Ni_Å": [2.559, 2.561, 2.563]}}}, "run_times": ["PBEsol relaxation, in the DFT code (128 atoms): 38 s on 32 vCPUs (AMD EPYC).", "PBEsol relaxation and search for lower states of the perfect supercell, in the DFT code (128 atoms): 56 s on 32 vCPUs (AMD EPYC).", "PBEsol relaxation and search for lower states, in the DFT code (128 atoms): 152 s on 32 vCPUs (AMD EPYC).", "PBEsol relaxations and searches for lower states under strain of the perfect supercell, in the DFT code, 3 runs (128 atoms): 116 to 393 s each on 32 vCPUs (AMD EPYC).", "PBEsol relaxations and searches for lower states under strain, in the DFT code, 3 runs (128 atoms): 313 to 1,120 s each on 32 vCPUs (AMD EPYC).", "r²SCAN relaxation and search for lower states of the perfect supercell, in the DFT code (128 atoms): 123 s on 32 vCPUs (AMD EPYC).", "r²SCAN relaxation and search for lower states, in the DFT code (128 atoms): 418 s on 32 vCPUs (AMD EPYC).", "RPBE relaxation and search for lower states of the perfect supercell, in the DFT code (128 atoms): 76 s on 32 vCPUs (AMD EPYC).", "RPBE relaxation and search for lower states, in the DFT code (128 atoms): 245 s on 32 vCPUs (AMD EPYC)."]}